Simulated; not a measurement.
{"formula": "FeZn7", "space_group": "Fm-3m", "property": "magnetic ground state among collinear orders", "method": {"name": "r²SCAN", "program": "dft", "known_error": "On metals of V to Ni other than oxides and halides in our tests, it told rightly whether a magnet has a net moment or is an antiferromagnet in 82 of 96, made strong magnets' net moments 14% too large on average, and gave moments to 13 of 22 that have no magnetic order. Its competing phases and elements may have used one too. Put on one zero, their energies agreed within 0.13 meV per atom in nine of ten, but about one magnetic run in fifty ended in another state."}, "notes": ["The moments are spins alone, and a site's is that within a sphere whose radius is about 0.4 of its atom's shortest bond.", "A label such as Zn1 counts that element's sites, in the structure's order.", "Moments that are too large can reverse the polarisation's sign, as they do in iron.", "r²SCAN puts the magnetic metals Cr, Fe and Co too low in energy beside many of their compounds, so one that has been made can seem unstable, most of all where that element is among its competing phases.", "In our tests r²SCAN made most magnetic metals' net moments too large, a few by over half. A weak moment can be several times too large, and even a large one may not be real."], "caution": "Some of these results are doubtful; see the notes after them.", "values": {"magnetic_order": "ferromagnetic", "kind_of_order_is_decided_in_this_method": true, "net_moment_μB_per_formula_unit": 2.48, "magnetisation_T": 0.27, "site_moments_μB": {"Fe": 2.73, "Zn1": 0.03}, "spin_polarisation_at_fermi_level_percent": -1, "list_of_orders": [{"order": "parallel spins", "energy_meV_per_magnetic_atom": 0}, {"order": "spins opposed in half of the Fe–Fe pairs at 5.35 Å", "energy_meV_per_magnetic_atom": 29}, {"order": "spins opposed in 1/4 of the Fe–Fe pairs at 5.35 Å", "energy_meV_per_magnetic_atom": 30}, {"order": "spins opposed in 2/3 of the Fe–Fe pairs at 5.35 Å", "energy_meV_per_magnetic_atom": 106}]}, "structure": {"cell": {"a": 7.57}, "sites": [["Fe", "4a", 0, 0, 0], ["Zn", "4b", 0.5, 0.5, 0.5], ["Zn", "24d", 0, 0.25, 0.25]], "relaxed_in": "r²SCAN", "starting_structure": "a calculated one from the Alexandria database"}, "ground_state": {"method": "r²SCAN", "program": "dft", "energy_above_hull_meV_per_atom": 27}, "notes_on_the_results": {"notes": ["By their coarse meshes of k-points, the list's energies can be several meV off.", "The polarisation is averaged over about 0.1 eV, and is negative since it favours the minority spin.", "This is the lowest state found from five collinear starts. The list's distances and energies, per Fe, are from rougher runs with fewer k-points, on the structure relaxed from parallel spins. With the full k-points, and relaxed only where that promised a gain, the best other state lies 13.5 meV per Fe higher. The list leaves out the state without moments, which lies at +813."]}}